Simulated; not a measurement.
{"formula": "AgPtF6", "space_group": "P-1", "property": "Bader charges", "method": {"name": "r²SCAN, with Bader's analysis of the density", "program": "our DFT code", "known_error": "In our tests on over 100 crystals, our DFT code's and VASP's mean charges of an element differed by 0.01 e in the median, and by about 0.3 e at most, in perchlorates, where our DFT code's match a calculation with all the electrons."}, "notes": ["A Bader charge is not an oxidation state: in a salt it's usually smaller, and in an alloy it also counts how the atoms share the space.", "Our own script averages the atoms' charges, and gives any maximum of the density on a bond between two like atoms of a non-metal or metalloid to those atoms.", "The values leave out spin–orbit coupling.", "The remaining notes are on the crystal's structure and ground state.", "The ground state's two gaps alone don't show whether spin–orbit coupling has inverted the bands.", "r²SCAN can choose the wrong magnetic order, or give one to a crystal that really has none."], "caution": "The crystal's structure or ground state is in some doubt; see the notes after the results.", "values": {"mean_charges_e": {"Ag": 1.28, "Pt": 2.1, "F": -0.56}, "mean_basin_volumes_Å3": {"Ag": 15.6, "Pt": 12.0, "F": 13.6}}, "structure": {"cell": {"a": 5.01, "b": 5.062, "c": 10.192, "alpha": 77.09, "beta": 77.51, "gamma": 60.75}, "sites": [["Ag", "1a", 0, 0, 0], ["Ag", "1h", 0.5, 0.5, 0.5], ["Pt", "2i", 0.2017, 0.2872, 0.2497], ["F", "2i", 0.0791, 0.6649, 0.8676], ["F", "2i", 0.1353, 0.4329, 0.634], ["F", "2i", 0.1519, 0.9534, 0.3623], ["F", "2i", 0.2661, 0.6234, 0.1366], ["F", "2i", 0.4665, 0.9829, 0.8657], ["F", "2i", 0.4905, 0.228, 0.3666]], "relaxed_in": "r²SCAN", "starting_structure": "a calculated one from the Materials Cloud three-dimensional crystals database, as copied in the data set Massive Atomic Diversity"}, "ground_state": {"method": "r²SCAN", "program": "our DFT code", "energy_above_hull_meV_per_atom": 0, "magnetic_order": "ferromagnetic"}, "notes_on_the_results": {"notes": ["The remaining notes are on the crystal's structure and ground state.", "Without a U, the gap in r²SCAN of a compound with moments on an open d shell can be several times too narrow."]}, "run_times": {"this_property": ["Our DFT code, r²SCAN single point with Bader charges (16 atoms, 192 k-points, spin-polarised): 41 s on 16 vCPUs (AMD EPYC)."]}}